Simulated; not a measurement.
{"formula": "CsPu3F10", "space_group": "C2/m", "property": "orbital make-up of the electronic states", "method": {"name": "r²SCAN+U (U = 1 eV on Pu), with Löwdin's projections of the states", "program": "dft", "known_error": "We haven't tested it with a U on an f shell, and without a U another choice of orbitals often changes a share by 10 to 60% of itself, and typically moves a centre by 0.1 eV, or by 0.3 for an early metal's d and 0.7 for a metal's p."}, "notes": ["The DFT code projects the states on free atoms' orbitals, made orthogonal by Löwdin's method, and our own script averages over energy, so counts and shares are approximate.", "A shell's centre is the mean energy of the middle 80% of its filled states, over all its element's atoms, and its marks are the means around their 10% and 90% points. Its count includes its share of the bonds, so a formally empty shell has one too.", "What a shell has below the lowest energy that is counted, as in the 2s bands of N, O and F, is left out, so its count can be short.", "Energies are from the valence-band top, and states are counted down to −12 eV, or −17 for Cs 5p. A shell may have gaps between its marks, so its centre is a mean and needn't be a level. Weight in a distant band can pull a mark far out, and the centre too.", "The U lowers the filled states of the shell that it acts on and raises the empty ones, so these figures depend on its size.", "In reality the 5f states of Pu are much changed by spin–orbit coupling and by correlation, which are left out, so their figures are only a rough guide.", "The shares of the highest filled and the lowest empty state are means over any states that are degenerate with them. Those within 0.3 eV can differ, since a flatter band nearby can outweigh that state.", "The rest of the states lies in shells that aren't named, such as most elements' outer s, or in no orbital, as between the atoms. Most metals' empty p shells aren't projected on, so their neighbours' counts and shares take in part of that weight.", "The empty d shell of Cs isn't projected on, so the other atoms' shares take in part of that weight.", "The d shell of Pu is wide enough to take in part of the neighbours' states, so its weight in the filled states can be too high.", "These states are calculated without spin–orbit coupling, which would split Cs 5p.", "The remaining notes are on the crystal's structure and ground state.", "With spin–orbit coupling a gap in r²SCAN+U is usually too narrow, so it needn't be nearer the real one than the gap without.", "r²SCAN+U can choose the wrong magnetic order, or give one to a crystal that really has none."], "caution": "The crystal's structure or ground state is in some doubt; see the notes after the results.", "structure": {"cell": {"a": 14.957, "b": 8.633, "c": 8.646, "beta": 125.17}, "sites": [["Cs", "4i", 0.2501, 0, 0.252], ["Pu", "4i", 0.239, 0, 0.7234], ["Pu", "8j", 0.0086, 0.2399, 0.7491], ["F", "4g", 0, 0.1707, 0], ["F", "4i", 0.1059, 0, 0.3825], ["F", "4i", 0.1111, 0, 0.8329], ["F", "4i", 0.4975, 0, 0.6682], ["F", "8j", 0.1094, 0.2195, 0.6069], ["F", "8j", 0.1639, 0.3292, 0.3303], ["F", "8j", 0.17, 0.3375, 0.0072]], "relaxed_in": "r²SCAN+U (U = 1 eV on Pu)", "starting_structure": "a calculated one from the Alexandria database"}, "values": {"filled_shells": {"Cs 5p": {"electrons_per_atom": 5.9, "centre_eV": -8.04, "lower_mark_eV": -8.3, "upper_mark_eV": -5.9}, "Pu 6d": {"electrons_per_atom": 0.9, "centre_eV": -6.19, "lower_mark_eV": -7.3, "upper_mark_eV": -5.1}, "Pu 5f": {"electrons_per_atom": 5.1, "centre_eV": -0.79, "lower_mark_eV": -2.9, "upper_mark_eV": -0.1}, "F 2p": {"electrons_per_atom": 5.5, "centre_eV": -5.43, "lower_mark_eV": -6.6, "upper_mark_eV": -4.5}}, "shares_within_0.3_eV_of_the_valence_band_top_percent": {"Pu 5f": 95, "F 2p": 3, "the rest": 1}, "shares_within_0.3_eV_of_the_conduction_band_bottom_percent": {"Pu 5f": 95, "F 2p": 3, "Pu 6d": 1, "the rest": 1}, "shares_of_the_highest_filled_state_percent": {"Pu 5f": 95, "F 2p": 4, "the rest": 1}, "shares_of_the_lowest_empty_state_percent": {"Pu 5f": 96, "F 2p": 2, "Pu 6d": 1, "the rest": 1}, "other_spins_edge_below_the_valence_band_top_eV": 4.38, "other_spins_edge_above_the_conduction_band_bottom_eV": 1.4, "top_and_bottom_have_opposite_spins": false}, "ground_state": {"method": "r²SCAN+U", "program": "dft", "energy_above_hull_meV_per_atom": 32, "magnetic_order": "ferromagnetic", "kind_of_order_is_decided_in_this_method": false}, "notes_on_the_results": {"notes": ["The highest energy at which Cs 5p holds most of the states is −8.11 eV, and the next band begins 0.90 eV above that.", "The remaining notes are on the crystal's structure and ground state.", "The crystal's relaxation began in space group Fm-3m with 28 atoms in the primitive cell, and didn't keep that symmetry.", "The ground state's moments on plutonium are the spins alone, without the orbital moments that spin–orbit coupling brings. The real moments on plutonium, and their order, may be quite different, or they may vanish.", "The magnetic order is undecided, since the lowest states are too close to rank with confidence.", "The electrons with a U may settle in several states, and this is the lowest that a search found in this cell. An order of f orbitals can distort a crystal far more here than it really does."]}, "run_times": {"this_property": ["r²SCAN+U single point with density of states (28 atoms, 4×4×4 k-mesh, 576-point k-mesh for the density of states, spin-polarised): 11 min on 16 vCPUs (Intel Xeon)."]}}